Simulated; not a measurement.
{"formula": "RbCdCl3", "space_group": "Pnma", "property": "point defect", "of": {"defect": "Cd vacancy"}, "method": {"name": "HSE06 supercell at one k-point, with the atoms held where r²SCAN+rVV10 left them after a search in PBEsol, and corrected for its size", "program": "VASP 6.6.1, with our DFT code for the band gap and the permittivities, and pydefect 0.10.1 for the correction", "known_error": "This sort of defect wasn't checked systematically, but donors' levels deeper than 0.1 eV were 0.3 eV from measured ones on average, and anion vacancies' 0.5 eV; it binds localised holes less deeply than our study in r²SCAN, by up to 2 eV in the widest gaps."}, "notes": ["Charges from +2 to −2 were calculated, in a supercell of 60 atoms whose images lie 9.7 Å apart. There, at one mean-value k-point, away from Γ, VASP relaxed 44 defect structures with PBEsol, and then, with r²SCAN+rVV10, the best at each charge that the defect held. A relaxation stops, often at its first step in the second functional, once it is predicted to gain under 4 meV more in the first or 8 meV in the second, and that gain is counted. One that runs out of steps may have up to 50 meV left. The size correction (after Kumagai and Oba) uses a static permittivity of 5.5 to 7.6 by axis.", "At a charge of 0 or above, the vacancy's holes can bond the anions around it in many ways. So further starting structures brought those anions together, or moved one towards the empty site. The most promising new structures, if any, were also relaxed in r²SCAN+rVV10, and count where it finds them clearly lower. A still lower one isn't ruled out.", "Only the nearest neighbours are listed, so longer bonds may be left out.", "The remaining notes are on the crystal's structure and ground state.", "The gap of a halide in r²SCAN+rVV10 is typically 25 to 35% too narrow, by our tests."], "caution": "Some of these results are doubtful; see the notes after them.", "values": {"host_band_gap_eV": 5.12, "stable_charges": [2, 0, -2], "further_charges_may_be_stable": true, "transition_levels": [{"charges": "+2/0", "above_valence_band_eV": 0.73, "below_conduction_band_eV": 4.39}, {"charges": "0/-2", "above_valence_band_eV": 1.98, "below_conduction_band_eV": 3.14}]}, "structure": {"cell": {"a": 8.882, "b": 4.017, "c": 14.893}, "sites": [["Rb", "4c", 0.0745, 0.25, 0.1736], ["Cd", "4c", 0.334, 0.25, 0.9434], ["Cl", "4c", 0.2125, 0.25, 0.7909], ["Cl", "4c", 0.331, 0.25, 0.5043], ["Cl", "4c", 0.4737, 0.25, 0.1012]], "relaxed_in": "r²SCAN+rVV10", "starting_structure": "a measured one from the Crystallography Open Database"}, "ground_state": {"method": "r²SCAN+rVV10", "program": "our DFT code", "energy_above_hull_meV_per_atom": 0, "magnetic_order": "none"}, "notes_on_the_results": {"notes": ["VASP then ran HSE06 on five of the defect's structures and on the perfect cell, with the atoms held. Those are the states that were stable in r²SCAN or might become so, and the hybrid hasn't tested any other charge. The valence-band top is the perfect cell's highest level, moved by r²SCAN's step from its k-point to the true top, and the gap of 5.1 eV is HSE06's by our DFT code.", "As the Fermi level rises through the gap, the defect's charge goes from +2 to 0, then −2. (+2/0) lies 0.73 eV above the valence-band top and 4.39 eV below the conduction-band bottom. It takes more than one electron at once, but there the charge +1 lies 0.04 eV higher, so near that a negative U isn't shown. (0/−2) lies 1.98 eV above the valence-band top and 3.14 eV below the conduction-band bottom. It takes more than one electron at once, but there the charge −1 lies 0.09 eV higher, so near that a negative U isn't shown.", "Counting from the valence-band top, the study from r²SCAN+rVV10's energies, in the same gap, has (+2/+1) at 0.57 eV; (+1/0) at 0.66 eV; (0/−1) unsettled at 1.10 eV; (−1/−2) at 2.79 eV. That study's energy at a charge of −1 isn't plain r²SCAN's, whose self-interaction tends to spread a carrier. The trapped hole's energy is taken from its orbital, as calculated in the same structure without that carrier.", "At a charge of −2, its 6 nearest Cl (at first 2.52 to 2.72 Å away) move by 0.1 to 0.4 Å outwards. At a charge of 0, one Cl atom nearby moves 2.7 Å, into the empty site, and then has 2 Cl at 2.28 Å. At a charge of +2, one Cl atom nearby moves 2.2 Å, into the empty site, and then has 2 Cl at 2.30 to 2.33 Å, while 2 other Cl atoms move 1.2 to 1.3 Å away from the site, and 6 atoms have between them formed 4 Cl–Cl bonds of 2.24 to 2.43 Å.", "With self-interaction taken out, the study in r²SCAN traps a hole 2.79 eV from the valence-band top, at a charge of −1. Methods can differ by half an eV or more on such a carrier, even on one structure.", "In the study in r²SCAN, the last hole at a charge of +2 is bound hardly more deeply, if at all, than one that traps itself in the perfect crystal, which gains 0.77 eV with its self-interaction avoided. So it may belong or pass to the host, and that charge may not be stable. HSE06 often makes so wide a gap too narrow, by a few tenths of an eV or, in the widest, by over 2 eV, so levels may lie further from one edge or both than is given, and one just inside the true gap may be missed.", "The remaining notes are on the crystal's structure and ground state.", "Learned potentials relaxed some other structures of this formula and put them higher, and DFT didn't calculate them, so one may still be lower."]}, "run_times": {"this_property": ["Our DFT code, r²SCAN single point, 2 runs (20 atoms): 18 s (20 k-points) and 30 s (84 k-points) on 4 vCPUs (AMD EPYC).", "Our DFT code, r²SCAN single point with band energies, 2 runs (20 atoms, 20 k-points): 10 s (bands at 22 k-points) and 18 s (bands at 61 k-points) on 16 vCPUs (AMD EPYC).", "Our DFT code, HSE06 single point with band energies (20 atoms, 18 k-points, bands at 2 k-points): 2.5 min on 16 vCPUs (AMD EPYC).", "Our DFT code, r²SCAN single point with band energies (20 atoms, 32 k-points, bands at 4 k-points): 23 s on 4 vCPUs (AMD EPYC).", "Our DFT code, r²SCAN DFPT Γ-point phonons, permittivity and Born charges with their ground state (20 atoms, 20 k-points, further k-points of its own for the field's response): 61 s on 16 vCPUs (AMD EPYC).", "pydefect, finite-size charge corrections, 46 runs: 2 to 8 s each on 4 vCPUs, summing to 2.0 min.", "Its runs, timed or not, include those on the perfect crystal, and the semilocal search for the defect's structures."]}}